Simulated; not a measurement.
{"formula": "RbCrUO6(OH)·H2O", "space_group": "P2_1/c", "property": "lattice thermal conductivity", "of": {"temperature_K": 300}, "method": {"name": "the phonons' Boltzmann equation with three-phonon, four-phonon and isotope scattering, and wave-like tunnelling between branches, on forces from r²SCAN", "program": "The DFT code, phono3py 4.13 and FourPhonon 1.3, with our own scripts for the force constants", "known_error": "In our tests near 300 K, some in PBEsol, crystals that were too anharmonic for this method or had imaginary modes came out at 0.3 to 4 times the measured value."}, "notes": ["Wavevectors q are in the reciprocal axes of the conventional cell.", "The vibrations are calculated without spin–orbit coupling, which can shift them with such heavy atoms.", "The remaining notes are on the crystal's structure and ground state.", "Where empty 5f levels set the gap, that in r²SCAN can be far narrower than a hybrid functional's, and we haven't tested it against measurement.", "With spin–orbit coupling a gap in r²SCAN is usually too narrow, so it needn't be nearer the real one than the gap without."], "caution": "Some of these results are doubtful; see the notes after them.", "values": {"conductivity_W_per_m_K": null}, "structure": {"cell": {"a": 8.23, "b": 11.599, "c": 9.224, "beta": 112.78}, "sites": [["Rb", "4e", 0.086, 0.2138, 0.4892], ["Cr", "4e", 0.298, 0.6428, 0.4788], ["U", "4e", 0.477, 0.5761, 0.1798], ["O", "4e", 0.0277, 0.6075, 0.7597], ["O", "4e", 0.1026, 0.62, 0.3519], ["O", "4e", 0.2837, 0.4916, 0.145], ["O", "4e", 0.2938, 0.7434, 0.0844], ["O", "4e", 0.3314, 0.1622, 0.2904], ["O", "4e", 0.3666, 0.5292, 0.5932], ["O", "4e", 0.4036, 0.5831, 0.9049], ["O", "4e", 0.4341, 0.6713, 0.3892], ["H", "4e", 0.0237, 0.0324, 0.7775], ["H", "4e", 0.1543, 0.5937, 0.8045], ["H", "4e", 0.4275, 0.6591, 0.8729]], "relaxed_in": "r²SCAN", "starting_structure": "a measured one from the Crystallography Open Database"}, "ground_state": {"method": "r²SCAN", "program": "dft", "energy_above_hull_meV_per_atom": 0, "magnetic_order": "none"}, "notes_on_the_results": {"notes": ["The conductivity isn't settled, since the calculation gives its phonons a mean width of 15.2% of their frequencies, counting none as over 100%, which is too wide for the method, whose limit is 8%. That width may be the method's error, since the crystal has stiff bonds, with phonons up to 3668 cm⁻¹, and where such bonds swing, as in a molecular ion, this method can overstate four-phonon scattering. Without four-phonon scattering, whose calculated rates are unsure once they are so high, the mean width would be 4.7%. The fitted force constants give no imaginary phonon.", "The solution itself came to 0.84 W/(m K), as a mean over directions. That and the figures below may be far off, and count as no values. In our tests, crystals that were too anharmonic mostly came out at 0.4 to 0.9 times their measured conductivities, but CuI at 4 times. The force constants were fitted to the forces in 70 randomly displaced supercells, with Born charges found by perturbation theory with r²SCAN.", "By direction, the solution came to 0.89 W/(m K) along a, 0.89 along b and 0.65 along c, and its principal values are 0.64, 0.89 and 0.99. The lowest lies 9° from c.", "The heat capacity is 1.94 MJ/(m³ K). In displacements as large as classical thermal motion's, the cubic forces are 17% of the harmonic ones. The strongest bonds set that figure, which says little of a loosely held atom. Over all the modes, most of which carry little heat, the phonons' widths are on average 15.2% of their frequencies, and would be 4.7% without four-phonon scattering. Four-phonon collisions make 39% of the scattering of those that carry the heat.", "Half of the heat is carried by phonons below 24 cm⁻¹, and nine tenths below 344, in a spectrum that reaches 3668 and whose widest gap runs from 1661 to 3555. Half is carried by free paths of over 3.2 nm, in modes that hold 0.68% of the heat capacity. Half is carried by phonons that are faster than 1.4 km/s, and half by those that live longer than 2.3 ps. These medians follow whichever modes still carry the heat, so more scattering can raise them.", "By frequency, in steps of 100 cm⁻¹ from zero, the shares of the heat are 79, 7, 3, 4, 1, 0, 0, 0 and 3%, with 3% above 900. By branch, counted from the lowest at each wavevector, the first 6 carry 23, 25, 16, 1, 1 and 1%, and the other 162 together 34%.", "These are the 8 modes with the largest shares of the heat on this mesh of 75 wavevectors, each with its number of equivalent wavevectors, its frequency, speed and lifetime, and their joint share: branch 3 at q = (1/5, 0, 0), ×2, 22 cm⁻¹, 2.3 km/s, 6.6 ps, 5.5%; branch 2 at q = (0, 0, 1/5), ×2, 17 cm⁻¹, 2.0 km/s, 8.1 ps, 4.4%; branch 1 at q = (0, 1/3, 1/5), ×4, 16 cm⁻¹, 1.6 km/s, 5.1 ps, 3.9%; branch 2 at q = (0, 1/3, 1/5), ×4, 24 cm⁻¹, 1.8 km/s, 4.0 ps, 3.8%; branch 1 at q = (0, 0, 1/5), ×2, 12 cm⁻¹, 1.7 km/s, 9.0 ps, 3.7%; branch 3 at q = (0, 0, 1/5), ×2, 24 cm⁻¹, 2.5 km/s, 4.0 ps, 3.5%; branch 2 at q = (1/5, 0, −1/5), ×2, 13 cm⁻¹, 1.7 km/s, 7.8 ps, 3.5%; branch 2 at q = (0, 1/3, 0), ×2, 20 cm⁻¹, 2.0 km/s, 3.9 ps, 3.1%. The modes nearest Γ also stand for the longer waves that the mesh misses, so their shares, and those of the lowest frequencies, depend on the mesh. The four-phonon rates are sampled at random, so the lifetime and share of a mode that is scattered mostly that way can be far off.", "It would be 18% higher without four-phonon scattering, the same with one isotope of each element, and the same by relaxation times, which treat every collision as resisting the flow. Tunnelling between modes gives 82% of it, or 0.68 W/(m K), which is left out of the shares of the heat above. Our own correction for the longest sound waves, which phono3py's mesh samples poorly, gives 3% of the conductivity. In grains of 100 nm, whose walls scatter every phonon, it is 0.83 W/(m K), or 99% as much. That includes 0.68 W/(m K) of tunnelling, which was calculated again with the walls' scattering added to the modes' widths. Of the heat in those grains, tunnelling aside, half is carried below 26 cm⁻¹ and nine tenths below 354, and the lowest three branches carry 61%. With tunnelling, the conductivity within such a grain is 0.88 W/(m K) along a, 0.88 along b and 0.64 along c. Tunnelling isn't calculated again for the mean values without four-phonon scattering and with one isotope of each element, but is held at 0.68 W/(m K).", "By the fitted force constants, the lowest optical mode at Γ is 38 cm⁻¹, with 55% of its kinetic energy on U and 32% on O; and the lowest mode of the waves that double the cell, at q = (1/2, 0, 0), is 17 cm⁻¹, moving the atoms mostly along c, with 56% of its kinetic energy on U, 26% on O and 12% on Cr. Under 40 cm⁻¹ the fit can be off by tens of cm⁻¹, and can hide a weak instability. A mode can be low because its atoms are heavy, so these shares needn't show which atom is held most loosely.", "At 300 K its phonons are strongly damped. Heat then also shifts their frequencies, which is left out, and can change the value by a third or more. The widths and the four-phonon share may be too high, and the conductivity too low, since the crystal has stiff bonds, with phonons up to 3668 cm⁻¹, and where such bonds swing, as in a molecular ion, this method can overstate four-phonon scattering. Hydrogen's zero-point motion is large, and its effect on the force constants is left out. In our test, r²SCAN gave LiH 1.5 times its measured conductivity, and NaH 3 times a pressed pellet's.", "A separate calculation of its harmonic spectrum, by frozen waves, found no imaginary mode at its own wavevectors.", "The remaining notes are on the crystal's structure and ground state.", "The ground state's band edges weren't searched for again with spin–orbit coupling, so its gap with that may be too wide."]}, "run_times": {"this_property": ["Drawing of randomly displaced supercells: 10 s on 4 vCPUs (AMD EPYC).", "r²SCAN single point, 74 runs: from 12 s (168 atoms, 2 k-points) to 4.0 min (280 atoms, 4 k-points) on 16 vCPUs, summing to 59 min.", "r²SCAN DFPT permittivity and Born charges with their ground state (56 atoms, 20 k-points, 80-point k-mesh for the field's response in a reduced basis): 9.7 min on 16 vCPUs (AMD EPYC).", "phono3py and FourPhonon, phonon Boltzmann transport with three-phonon scattering and randomly sampled four-phonon processes, after a fit of force constants to given forces (56 atoms, 75 three-phonon q-points): 33 min on 32 vCPUs (AMD EPYC).", "Together these used 36 vCPU-hours."]}}